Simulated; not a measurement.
{"formula": "CsMnPuS3", "space_group": "Cmcm", "property": "refractive index and optical absorption", "method": {"name": "r²SCAN+rVV10 by independent particles, moved to HSE06's gap, without excitons, local fields, phonons or spin–orbit coupling", "program": "dft", "known_error": "In our test on PbTe, whose gap spin–orbit coupling nearly closes, this method falsely made it a solar cell of 28% efficiency."}, "notes": ["Spin–orbit coupling, which is left out, splits a partly filled f shell, and may change the gap and this spectrum markedly.", "HSE06 can hold up moments and open a false gap in a compound that is really a metal, as many with one d electron or a mixed valence are.", "The onsets share the error of HSE06's gap. We have no test on such magnets, and in our tests on four magnetic dioxides of actinides HSE06 missed the measured gap by 0.3 eV on average.", "Coordinates of k are in the reciprocal axes of the conventional cell.", "The remaining notes are on the crystal's structure and ground state.", "A partly filled 5f shell has several states in r²SCAN, and a calculation can end in one that is up to 0.1 eV per atom above the lowest, with another gap and another ranking of the magnetic orders.", "r²SCAN puts the filled 5f levels of plutonium too high and the empty ones too low, so the real gap may be much wider than r²SCAN's.", "The ground state's two gaps alone don't show whether spin–orbit coupling has inverted the bands.", "With spin–orbit coupling a gap in r²SCAN+rVV10 is usually too narrow, unless the bands are inverted, so it needn't be nearer the real one than the gap without.", "r²SCAN+rVV10 can choose the wrong magnetic order, or give one to a crystal that really has none."], "caution": "Some of these results are doubtful; see the notes after them.", "values": {"refractive_index_at_long_wavelengths": 2.21, "electronic_permittivity": 4.87, "refractive_index_at_589_nm": 2.38, "refractive_index_at_589_nm_by_polarisation": {"along a": 2.49, "along b": 2.1, "along c": 2.54}, "birefringence_at_long_wavelengths": 0.274, "birefringence_at_589_nm": 0.442, "abbe_number": null, "onset_of_direct_absorption_at_1_per_μm_eV": 2.35, "onset_above_band_gap_eV": 0.64, "onset_of_direct_absorption_at_10_per_μm_eV": 2.76, "direct_absorption_at_589_nm_per_μm": 0, "efficiency_of_an_ideal_solar_cell_0.5_μm_thick_by_direct_absorption_percent": 10.1}, "structure": {"cell": {"a": 4.14, "b": 15.112, "c": 10.758}, "sites": [["Cs", "4c", 0, 0.2619, 0.25], ["Mn", "4c", 0, 0.5388, 0.25], ["Pu", "4a", 0, 0, 0], ["S", "4c", 0, 0.9508, 0.25], ["S", "8f", 0, 0.3834, 0.5595]], "relaxed_in": "r²SCAN+rVV10", "starting_structure": "a calculated one from the Alexandria database"}, "ground_state": {"method": "r²SCAN+rVV10", "program": "dft", "energy_above_hull_meV_per_atom": 11, "magnetic_order": "ferrimagnetic"}, "notes_on_the_results": {"notes": ["Spin–orbit coupling takes much of r²SCAN+rVV10's gap, so this spectrum, which lacks it, may be far from the real one.", "Every transition is moved up by 1.62 eV, which makes the least direct gap 2.35 eV, as in HSE06. The band gap in HSE06 is 1.71 eV, and without phonons nothing is absorbed between the two.", "The transition across r²SCAN+rVV10's least direct gap, at a point near k = (0.52, 0, 0), is weak: its Kane energy 2|p|²/m is 0.06 eV, as a mean over polarisations (0.18 along a, 0.00 along b and 0.00 along c). That is summed over the 2 transitions within about 0.03 eV of the lowest. No transition at that point up to 3.0 eV higher has a mean Kane energy of 1 eV.", "Some polarisation reaches 1 per μm at 2.35 eV, and at 2.53 eV all of them do, a spread of 0.19 eV. By axis, it is first reached at 2.35 eV along a, 2.52 eV along b and 2.53 eV along c.", "Up to 9 eV, the mean ε₂, smoothed by 0.1 eV, has 5 peaks, of which the lowest in energy and the most prominent are 2.0 at 2.9 eV, 2.0 at 3.4 eV, 5.1 at 6.9 eV and 5.5 at 8.7 eV.", "The mean index rises by 0.3122 from 656 to 486 nm, for an Abbe number of 4.4, which doesn't count, since the crystal absorbs at or near those wavelengths.", "Sunlight (AM1.5G) offers 22.2 mA/cm² above the band gap of 1.71 eV, of which a film 500 nm thick on a mirror, with no reflection at its front, absorbs 7.9 by direct transitions. With only the radiative loss of a perfect absorber with that gap, a film's efficiency would be 10.1%. With so indirect a gap a real film also absorbs with a phonon's help, as silicon does, and could be far more efficient. That is as uncertain as the absorption near the edge.", "The shift exceeds the gap that it corrects, so the strength of the absorption near the edge is uncertain. Where that absorption is strong, the index is uncertain too, even at long wavelengths. In a magnet one shift for all transitions is crude, and those within an ion's own shell, which colour many such crystals, are missing. With Pu, spin–orbit coupling could lower the edge by anything from almost nothing to about 1.2 eV, and no value from this spectrum is corrected for that. If p, d or f levels of Pu form a band edge, spin–orbit coupling mixes them, which can brighten a weak or forbidden transition, though not one that parity forbids, and can shrink the spread between polarisations. r²SCAN+rVV10 misplaces the f levels of Pu, so the transitions from or to them are unreliable.", "The remaining notes are on the crystal's structure and ground state.", "The ground state's moments on plutonium are the spins alone, without the orbital moments that spin–orbit coupling brings. The real moments on plutonium, and their order, may be quite different, or they may vanish."]}, "run_times": {"this_property": ["HSE06 single point with band energies, 2 runs (12 atoms, 24 k-points, bands at 5 k-points, spin-polarised): 7.3 to 8.2 min each on 16 vCPUs (Intel Xeon).", "PBEsol+U single point, 2 runs (12 atoms, 10 k-points, spin-polarised): 18 to 38 s each on 4 vCPUs (Intel Xeon).", "PBEsol+U search for the lowest filling of the orbitals (12 atoms, 10 k-points, spin-polarised, light settings): 97 s on 4 vCPUs (Intel Xeon).", "r²SCAN+rVV10 single point with independent-particle optics, 2 runs (12 atoms, 144 k-points, spin-polarised): 93 s (1 k-point for the optics, 53 empty bands) and 10 min (94 empty bands, k·p interpolation between the k-points) on 16 vCPUs (Intel Xeon).", "Together these used 7.5 vCPU-hours."]}}